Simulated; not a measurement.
{"formula": "Cs5SbSe4Cl2", "space_group": "Amm2", "property": "Bader charges", "method": {"name": "r²SCAN+rVV10, with Bader's analysis of the density", "program": "our DFT code", "known_error": "In our tests on over 100 crystals, our DFT code's and VASP's mean charges of an element differed by 0.01 e in the median, and by about 0.3 e at most, in perchlorates, where our DFT code's match a calculation with all the electrons."}, "notes": ["A Bader charge is not an oxidation state: in a salt it's usually smaller, and in an alloy it also counts how the atoms share the space.", "Our own script averages the atoms' charges, and gives any maximum of the density on a bond between two like atoms of a non-metal or metalloid to those atoms.", "The values leave out spin–orbit coupling.", "The remaining notes are on the crystal's structure and ground state.", "The gap in r²SCAN+rVV10 is typically 20 to 30% too narrow, by our tests."], "structure": {"cell": {"a": 10.716, "b": 11.372, "c": 8.364}, "sites": [["Cs", "2a", 0, 0, 0], ["Cs", "8f", 0.2506, 0.1889, 0.4985], ["Sb", "2b", 0.5, 0, 0.0291], ["Se", "4c", 0.3096, 0, 0.8584], ["Se", "4e", 0.5, 0.1753, 0.2043], ["Cl", "4d", 0, 0.2434, 0.2487]], "relaxed_in": "r²SCAN+rVV10", "starting_structure": "a calculated one from the Alexandria database"}, "values": {"mean_charges_e": {"Cs": 0.82, "Sb": 1.25, "Se": -0.91, "Cl": -0.86}, "mean_basin_volumes_Å3": {"Cs": 39.5, "Sb": 22.4, "Se": 43.4, "Cl": 38.6}}, "ground_state": {"method": "r²SCAN+rVV10", "program": "our DFT code", "energy_above_hull_meV_per_atom": 76, "magnetic_order": "none"}, "notes_on_the_results": {"notes": ["The basins leave out 8% of the cell, where the density is under 0.001 electrons per bohr³."]}, "run_times": {"this_property": ["Our DFT code, r²SCAN+rVV10 single point with Bader charges (12 atoms, 96 k-points): 87 s on 4 vCPUs (Intel Xeon)."]}}